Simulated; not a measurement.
{"subject": "Diffusion of one Rh adatom on Rh(111) with Mg in a quarter of its top layer", "series": ["Rh adatoms on Rh(111), with a solute in a quarter of its top layer, in which the solute changes"], "substrate": "The cell has Mg₄Rh₆₀ and one adatom, in 10.69 × 10.69 Å at 60°, and is 22.1 Å high. It was cut from the fcc crystal (a = 3.780 Å in PBEsol), with close-packed rows along x, and its lowest 32 atoms are held. The added element's arrangement is a chosen model, p(2×2), and wasn't compared with others, such as mixed, clustered or misfitted ones. The clean slab was relaxed in each semilocal method, also from one random shake, which found nothing lower by over 0.02 eV. No other reconstruction was tried, whatever the real face does.", "method": {"PBEsol": "Plane-wave PAW in the DFT code, with a cutoff of 420 eV (the middle of a smooth one), 3 × 3 k-points centred on Γ, Gaussian smearing of 0.15 eV extrapolated to zero, and a dipole correction. Sites and saddles were run without spin, unless a test of each found a lower magnetic state. Each site and saddle is converged to 0.03 eV/Å on DFT's own forces, and each saddle's DFT curvature along its path is negative or nearly zero, unless a doubt says otherwise. Forces had an SCF tolerance of 1e-6 eV an atom, which is looser than the default. Each energy had the default, and the program's search for lower electronic states. In a magnetic slab that search keeps the order of the slab's moments.", "r²SCAN+rVV10": "Converged in the same way at its own lattice constant (+0.2%), with a cutoff of 450 eV. Its points began at PBEsol's, and it had no search of its own for other sites or paths.", "RPBE": "Converged in the same way at its own lattice constant (+1.9%), with a cutoff of 420 eV. Its points began at PBEsol's, and it had no search of its own for other sites or paths.", "search": "The learned potential PET-MAD-S v1.6.0, corrected to this case's 19 PBEsol points, proposed the structures. From 9 unlike places it found 2 sites and traced 1 path between sites, and 5 exchanges with one surface atom, of which DFT followed the lowest if it came within about 0.6 eV of the hops. Every energy here is DFT's, but which sites a saddle joins, and the stability of each point in other directions, rest on that corrected potential. An exchange that DFT didn't follow can still end far below the adatom's lowest site.", "left_out": "The energies have no zero-point or thermal part, and no spin–orbit coupling. The cell is neutral, and the surface has no defects but those named."}, "known_errors": ["No measurement on a strained, capped, alloyed or partly covered metal was compared. Against 87 measured barriers on flat faces, mostly of metals, r²SCAN+rVV10's median error is 26% (0.08 eV), more often too high than too low, which misses our mark of 20%. Between cases that share an adatom or a substrate and differ by over 0.1 eV, it has the right order in 169 of 186 pairs, with a mean error of 47% of the mean difference. The measurements have errors too, and those of different laboratories sometimes differ severalfold. On the 67 that all three have, the median errors are 25% in r²SCAN+rVV10, 26% in PBEsol and 19% in RPBE.", "Against 26 measured adsorption energies of metal atoms, nearly all on metals, r²SCAN+rVV10's median error is 26% (0.53 eV; always guessing the measured median gives 15%), and it binds too strongly in 21. That misses our mark of 10%.", "A harder search from other starts, begun on another potential, was made for 24 random cases of this sort. It changed none of 31 barriers by over 0.03 eV, and 2 more had a value in only one of the searches. Rearranged structures are only met by chance, and it met one over 0.1 eV below the usual search's lowest in 1 of those cases. In one its lowest site was 1.6 eV (20%) higher.", "In 15 random cases on flat metals, two more layers with a finer k-mesh and more vacuum changed barriers by a mean of 0.01 eV (2% of their mean size) and at most 0.03 eV, and adsorption energies by a mean of 0.04 eV (1% or less of their mean size) and at most 0.14 eV. In 1 case the larger cell gave no barrier. In one more the two cells' lowest sites were unlike structures, 2.8 eV apart.", "In 11 random cases on flat metals, a wider cell changed barriers by a mean of 0.01 eV (3% of their mean size) and at most 0.07 eV, and adsorption energies by a mean of 0.04 eV (1% of their mean size) and at most 0.11 eV. In one more the two cells' lowest sites were unlike structures, 1.1 eV apart."], "meanings": "An adsorption energy is from the clean slab and the free atom, and is negative where the atom binds. A barrier for hopping is the highest saddle on the lowest route that was found from the adatom's lowest site to a copy of it, less that site's energy. A structure counts as rearranged, and not as a site, if an atom of the slab has left its place, or if the adatom lies over 2 Å below where it would touch the slab from above (by covalent radii).", "doubts": ["Some of these results are doubtful; see the notes after them."], "energies_eV": {"barrier for hopping, in the easiest direction": {"PBEsol": 0.923, "r²SCAN+rVV10": 0.844, "RPBE": 0.77}, "adsorption energy": {"PBEsol": -5.383, "r²SCAN+rVV10": -4.611, "RPBE": -4.071}}, "agreement_between_methods": ["The barrier for hopping spans 0.153 eV among these 3 methods, or 18% of their mean size.", "The adsorption energy spans 1.312 eV among these 3 methods, or 28% of their mean size.", "They agree on the sign of each energy that more than one of them gives."], "rates_per_second": {"about": "At 25, 100, 250 and 400 °C, for crossing one copy of that saddle from the site that its barrier counts from, by transition-state theory with no tunnelling or recrossing. Every method takes PBEsol's prefactors, which treat the adatom alone, on a held slab, as a quantum harmonic oscillator. The prefactors haven't been checked against measurements, and an error of 0.1 eV in a barrier changes a rate 49-fold at 25 °C and 5.6-fold at 400 °C.", "hopping, in the easiest direction": {"prefactor": "2.4e12, 2.4e12, 2.4e12, 2.4e12 (from vibrations of 2.7, 2.7 and 5.9 THz at the site, and 3.1 and 6.0 THz across the saddle)", "PBEsol": "6.0e-4, 8.2e-1, 3.1e3, 2.9e5", "r²SCAN+rVV10": "1.3e-2, 9.6e0, 1.8e4, 1.1e6", "RPBE": "2.3e-1, 9.5e1, 9.1e4, 4.1e6", "fastest_over_slowest": "3.9e2, 1.2e2, 30, 14"}}, "routes_in_PBEsol": {"barrier for hopping, in the easiest direction": "Routes of this height span the whole plane. On the corrected potential one of them has 2 moves, of 3.1 and 3.1 Å, and advances by (-2.7, -4.6) Å."}, "sites_and_saddles_in_PBEsol": {"lowest site": {"place": "an fcc hollow (above no atom of the second layer)", "nearest_neighbours_A": "3 Rh at 2.47", "height_over_the_clean_slab's_outermost_atom_A": 1.55, "most_displaced_atom_of_the_slab": "Rh, by 0.06 Å", "adatom's_Bader_charge_e": -0.18, "adatom's_Hirshfeld_moment_muB": 0.0, "change_in_the_work_function_eV": -0.3, "atoms_around_the_adatom_A": "Rh 0.00 0.00 0.00; Rh 0.00 1.58 -1.90; Rh -1.37 -0.79 -1.90; Rh 1.37 -0.79 -1.90; Mg -2.66 1.54 -1.51; Mg 2.66 1.54 -1.51; Mg 0.00 -3.08 -1.51"}, "saddle of the hop": {"energy_over_the_lowest_site_eV": 0.923, "place": "0.3 Å from a bridge", "nearest_neighbours_A": "1 Rh at 2.32, 1 Mg at 2.49", "height_over_the_clean_slab's_outermost_atom_A": 1.57, "most_displaced_atom_of_the_slab": "Mg, by 0.21 Å", "adatom's_Bader_charge_e": -0.33, "adatom's_Hirshfeld_moment_muB": 0.0, "change_in_the_work_function_eV": -0.21, "adatom's_rough_share_of_the_motion_along_the_path": 0.94, "atoms_around_the_adatom_A": "Rh 0.00 0.00 0.00; Rh -0.48 0.99 -2.04; Mg 1.00 -1.53 -1.68; Rh -1.67 -1.34 -1.87; Rh 2.18 0.87 -1.89; Rh -3.12 0.94 -1.96; Rh 0.91 3.28 -1.96; Mg -1.75 3.24 -1.52"}, "other site 1": {"energy_over_the_lowest_site_eV": 0.117, "place": "an hcp hollow (above an atom of the second layer)", "nearest_neighbours_A": "3 Rh at 2.46", "height_over_the_clean_slab's_outermost_atom_A": 1.52, "most_displaced_atom_of_the_slab": "Rh, by 0.06 Å", "adatom's_Bader_charge_e": -0.19, "adatom's_Hirshfeld_moment_muB": 0.0, "change_in_the_work_function_eV": -0.31, "atoms_around_the_adatom_A": "Rh 0.00 0.00 0.00; Rh 0.00 -1.59 -1.88; Rh 1.38 0.79 -1.88; Rh -1.38 0.79 -1.88; Mg 2.67 -1.54 -1.48; Mg -2.67 -1.54 -1.48; Mg 0.00 3.08 -1.48; Rh 0.00 0.00 -4.06"}}, "clean_surface": {"work_function_eV": {"PBEsol": 4.73, "r²SCAN+rVV10": 4.75, "RPBE": 4.49}, "top_layer's_d_band_centre_from_the_Fermi_level_eV": {"PBEsol": {"Rh": -1.72}}, "largest_Hirshfeld_moment_of_an_atom_muB": {"PBEsol": 0.0, "r²SCAN+rVV10": 0.44, "RPBE": 0.0}}, "free_atom": {"moment_muB": {"PBEsol": 3.0, "r²SCAN+rVV10": 3.0, "RPBE": 3.0}}, "notes_on_the_results": {"doubts": ["The clean slab is magnetic in r²SCAN+rVV10 (up to 0.44 μB on an atom), but not in PBEsol and RPBE. That magnetism may be an error of the functional, which its values then carry."]}, "run_times": ["r²SCAN+rVV10 relaxation of a bulk metal in the DFT code (1 atoms): 9 s on 8 vCPUs (AMD EPYC).", "r²SCAN+rVV10 relaxation of a clean slab (64 atoms): 4,410 s on 16 vCPUs (Intel Xeon).", "PBEsol relaxation of a bulk metal in the DFT code (1 atoms): 8 s on 8 vCPUs (AMD EPYC).", "PBEsol relaxation of a clean slab, 2 runs (64 atoms): 34 to 192 s each on 16 vCPUs (AMD EPYC).", "search for sites and paths on the learned potential PET-MAD-S v1.6.0 (65 atoms): 629 s on 8 vCPUs (AMD EPYC).", "PBEsol single points that steer the search in the DFT code, 6 runs (65 atoms): 79 to 277 s each on 16 vCPUs (AMD EPYC, Intel Xeon).", "search for sites and paths on the learned potential PET-MAD-S v1.6.0, corrected to the DFT points so far, 2 runs (65 atoms): 276 to 546 s each on 8 vCPUs (AMD EPYC, Intel Xeon).", "PBEsol points that settle a minimum, and its search for lower states, in the DFT code, 2 runs (65 atoms): 190 to 224 s each on 16 vCPUs (AMD EPYC).", "PBEsol points that settle a saddle, and its search for lower states, in the DFT code (65 atoms): 668 s on 16 vCPUs (Intel Xeon).", "PBEsol single point of a clean slab, with the search for lower states, in the DFT code (64 atoms): 250 s on 16 vCPUs (Intel Xeon).", "PBEsol states of a free atom in the DFT code (1 atoms): 15 s on 8 vCPUs (AMD EPYC).", "PBEsol single points for the adatom's vibrations in the DFT code, 2 runs (65 atoms): 98 to 108 s each on 16 vCPUs (AMD EPYC).", "r²SCAN+rVV10 single point of a clean slab, with the search for lower states, in the DFT code (64 atoms): 901 s on 16 vCPUs (Intel Xeon).", "r²SCAN+rVV10 states of a free atom in the DFT code (1 atoms): 35 s on 8 vCPUs (AMD EPYC).", "r²SCAN+rVV10 points that settle a minimum, and its search for lower states, in the DFT code, 2 runs (65 atoms): 407 to 760 s each on 16 vCPUs (AMD EPYC).", "r²SCAN+rVV10 points that settle a saddle, and its search for lower states, in the DFT code (65 atoms): 520 s on 16 vCPUs (AMD EPYC).", "RPBE relaxation of a bulk metal in the DFT code (1 atoms): 8 s on 8 vCPUs (AMD EPYC).", "RPBE relaxation of a clean slab, 2 runs (64 atoms): 40 to 314 s each on 16 vCPUs (AMD EPYC, Intel Xeon).", "RPBE single point of a clean slab, with the search for lower states, in the DFT code (64 atoms): 356 s on 16 vCPUs (Intel Xeon).", "RPBE states of a free atom in the DFT code (1 atoms): 13 s on 8 vCPUs (AMD EPYC).", "RPBE points that settle a minimum, and its search for lower states, in the DFT code, 2 runs (65 atoms): 455 to 507 s each on 16 vCPUs (Intel Xeon).", "RPBE points that settle a saddle, and its search for lower states, in the DFT code (65 atoms): 314 s on 16 vCPUs (AMD EPYC)."]}